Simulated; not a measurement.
{"formula": "Rb3AgNp2S6", "space_group": "C2/m", "property": "magnetic ground state among collinear orders", "method": {"name": "r²SCAN+rVV10", "program": "dft", "known_error": "On compounds of Ce, Yb and the actinides in our tests, it told rightly whether a magnet has a net moment or is an antiferromagnet in 29 of 41, and gave moments to 30 of 43 that have no magnetic order."}, "notes": ["The moments are spins alone, and a site's is that within a sphere whose radius is about 0.4 of its atom's shortest bond.", "A label such as S1 counts that element's sites, in the structure's order.", "The values with spin–orbit coupling rest on a further run, with no atom moved and the spins started along c. All the others leave it out. A small change in an actinide's spin doesn't show that the coupling matters little.", "A partly filled 5f shell has several states in r²SCAN, and a calculation can end in one that is up to 0.1 eV per atom above the lowest, with another gap and another ranking of the magnetic orders.", "The moments on neptunium are the spins alone, without the orbital moment, which opposes the spin and is usually as large or larger. The real moments on neptunium, and their order, may be quite different, or they may vanish.", "The fillings of the 5f orbitals in these states weren't compared, so some of the difference between them may not be a coupling of the spins.", "r²SCAN puts the filled 5f levels of neptunium too high and the empty ones too low, so the real gap may be much wider than r²SCAN's.", "With spin–orbit coupling a gap in r²SCAN+rVV10 is usually too narrow, so it needn't be nearer the real one than the gap without."], "caution": "Some of these results are doubtful; see the notes after them.", "values": {"magnetic_order": "antiferromagnetic", "kind_of_order_is_decided_in_this_method": true, "net_moment_μB_per_formula_unit": 0.0, "site_moments_μB": {"Np": [2.94, -2.94], "S1": [0.05, -0.05], "S2": [0.05, -0.05, 0.0]}, "with_spin_orbit": {"sizes_of_spin_moments_μB": {"Np": 2.78}}, "without_it_on_the_same_k_points": {"sizes_of_spin_moments_μB": {"Np": 2.94}}, "list_of_orders": [{"order": "the ground state's order (spins opposed in half of the Np–Np pairs at 4.02 Å, none at 4.06 Å and all at 7.94 Å)", "energy_meV_per_magnetic_atom": -148}, {"order": "spins opposed in half of the Np–Np pairs at 4.02 Å, none at 4.06 Å and none at 7.94 Å", "energy_meV_per_magnetic_atom": -148}, {"order": "spins opposed in half of the Np–Np pairs at 4.02 Å, all at 4.06 Å and all at 7.94 Å", "energy_meV_per_magnetic_atom": -144}, {"order": "spins opposed in all of the Np–Np pairs at 4.02 Å, all at 4.06 Å and none at 7.94 Å", "energy_meV_per_magnetic_atom": -141}, {"order": "parallel spins", "energy_meV_per_magnetic_atom": 0}]}, "structure": {"cell": {"a": 7.002, "b": 12.175, "c": 7.929, "beta": 106.74}, "sites": [["Rb", "2a", 0, 0, 0], ["Rb", "4g", 0, 0.3451, 0], ["Ag", "2d", 0, 0.5, 0.5], ["Np", "4h", 0, 0.1675, 0.5], ["S", "4i", 0.2135, 0, 0.6898], ["S", "8j", 0.2433, 0.322, 0.6986]], "relaxed_in": "r²SCAN+rVV10", "starting_structure": "a calculated one from the Alexandria database"}, "ground_state": {"method": "r²SCAN+rVV10", "program": "dft", "energy_above_hull_meV_per_atom": 41}, "notes_on_the_results": {"notes": ["By their coarse meshes of k-points, the list's energies can be several meV off.", "Spins are opposed in half of the Np–Np pairs at 4.04 Å and in none at 4.08 Å. The spins form (1 1 −1) layers 1.8 to 3.6 Å apart, two up and two down.", "This is the lowest state found from 12 collinear starts. The list's distances and energies, per Np, are from rougher runs with fewer k-points, on the structure relaxed from parallel spins. With the two compared states relaxed and with the full k-points, this state lies 149 meV per Np below parallel spins. The list leaves out further states, from −141 up. In the list, the state at 0 is a metal."]}}